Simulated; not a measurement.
{"formula": "SrY2O4", "space_group": "Pnma", "property": "core-level binding energy in X-ray photoemission", "of": {"line": "O 1s"}, "method": {"name": "HSE06 without the valence electrons' spin–orbit coupling, with a core electron taken out of one atom in a supercell of 84 atoms, and the valence electrons relaxed (ΔSCF)", "program": "dft", "known_error": "In our tests without moments, this calculation in HSE06 missed 25 measured lines of B to Ti by 0.45 eV on average, mostly on the low side."}, "notes": ["The hole leaves the supercell charged. The DFT code adds 0.49 eV for its periodic images, with the electrons' permittivity of 3.8 to 3.9 that it gives in r²SCAN.", "Counted from the valence band's top, an energy tells as much of that top as of the atom's charge, and a spectrum that is counted from the Fermi level would lie higher.", "The sites of O are numbered as the structure lists them, and a value without a site is the mean over its atoms.", "The energies are the calculation's own, with no measured line to set their scale. In the supercell, the DFT code's search for a lower state of the electrons was off. Satellites, vibrations and surfaces are left out.", "The remaining notes are on the crystal's structure and ground state.", "The gap in r²SCAN is typically 20 to 30% too narrow, by our tests."], "structure": {"cell": {"a": 10.073, "b": 3.409, "c": 11.921}, "sites": [["Sr", "4c", 0.2472, 0.25, 0.1496], ["Y", "4c", 0.0769, 0.25, 0.3879], ["Y", "4c", 0.0771, 0.25, 0.8895], ["O", "4c", 0.075, 0.25, 0.5774], ["O", "4c", 0.2886, 0.25, 0.825], ["O", "4c", 0.3743, 0.25, 0.5199], ["O", "4c", 0.4855, 0.25, 0.2839]], "relaxed_in": "r²SCAN", "starting_structure": "a measured one from the Crystallography Open Database"}, "values": {"binding_energy_from_the_valence_band_top_eV": 526.06, "binding_energy_from_the_valence_band_top_by_site_eV": {"O1": 526.03, "O2": 526.23, "O3": 525.99, "O4": 525.97}, "counted_from": "the valence band's top"}, "ground_state": {"method": "r²SCAN", "program": "dft", "energy_above_hull_meV_per_atom": 0, "magnetic_order": "none"}, "notes_on_the_results": {"notes": ["The same calculation in plain r²SCAN gives a mean of 527.49 eV. Part of that difference is the core's own, and alike in all of the element's crystals."]}, "run_times": {"this_property": ["HSE06 single point (28 atoms, 12 k-points): 51 s on 16 vCPUs (AMD EPYC).", "r²SCAN DFPT permittivity and Born charges with their ground state (28 atoms, 24 k-points, 24-point k-mesh for the field's response in a reduced basis): 5.2 min on 16 vCPUs (AMD EPYC).", "pydefect, image-charge correction: 2 s on 4 vCPUs (AMD EPYC).", "HSE06 ΔSCF core-level binding energy from a ground state and a spin-polarised core-hole run, 4 runs (84 atoms, 4 k-points): 15 to 19 min each on 32 vCPUs (AMD EPYC), summing to 70 min.", "r²SCAN single point (28 atoms, 12 k-points): 16 s on 4 vCPUs (Intel Xeon).", "r²SCAN ΔSCF core-level binding energy from a ground state and a spin-polarised core-hole run, 4 runs (84 atoms, 4 k-points): 47 s to 2.4 min each on 16 vCPUs, summing to 6.3 min.", "Together these used 40 vCPU-hours."]}}